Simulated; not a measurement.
{"formula": "Cs3BAs2", "space_group": "C2/c", "property": "orbital make-up of the electronic states", "method": {"name": "r²SCAN+rVV10, with Löwdin's projections of the states", "program": "our DFT code", "known_error": "In our tests on 61 crystals, our DFT code and VASP agreed within 0.05 eV on a centre and 1 point on a share nine times in ten, but another choice of orbitals often changes a share by 10 to 60% of itself, and typically moves a centre by 0.1 eV, or by 0.3 for an early metal's d and 0.7 for a metal's p."}, "notes": ["Our DFT code projects the states on free atoms' orbitals, made orthogonal by Löwdin's method, and our own script averages over energy, so counts and shares are approximate.", "A shell's centre is the mean energy of the middle 80% of its filled states, over all its element's atoms, and its marks are the means around their 10% and 90% points. Its count includes its share of the bonds, so a formally empty shell has one too.", "Energies are from the valence-band top, and states are counted down to −17 eV. A shell may have gaps between its marks, so its centre is a mean and needn't be a level. Weight in a distant band can pull a mark far out, and the centre too.", "The shares of the highest filled and the lowest empty state are means over any states that are degenerate with them. Those within 0.3 eV can differ, since a flatter band nearby can outweigh that state.", "The empty d shell of Cs isn't projected on, so the other atoms' shares take in part of that weight.", "These states are calculated without spin–orbit coupling, which would split Cs 5p.", "The remaining notes are on the crystal's structure and ground state.", "The gap in r²SCAN+rVV10 is typically 20 to 30% too narrow, by our tests."], "caution": "Some of these results are doubtful; see the notes after them.", "structure": {"cell": {"a": 9.971, "b": 9.782, "c": 10.051, "beta": 110.31}, "sites": [["Cs", "4e", 0, 0.1546, 0.25], ["Cs", "8f", 0.2035, 0.4476, 0.9826], ["B", "4e", 0, 0.787, 0.25], ["As", "8f", 0.122, 0.2152, 0.645]], "relaxed_in": "r²SCAN+rVV10", "starting_structure": "a calculated one from the Materials Project"}, "values": {"filled_shells": {"Cs 5p": {"electrons_per_atom": 6.0, "centre_eV": -9.11, "lower_mark_eV": -9.6, "upper_mark_eV": -8.7}, "B 2p": {"electrons_per_atom": 2.5, "centre_eV": null, "lower_mark_eV": null, "upper_mark_eV": -1.5}, "As 4s": {"electrons_per_atom": 1.6, "centre_eV": -9.43, "lower_mark_eV": -11.1, "upper_mark_eV": -3.8}, "As 4p": {"electrons_per_atom": 4.2, "centre_eV": -1.31, "lower_mark_eV": -4.1, "upper_mark_eV": -0.1}}, "shares_within_0.3_eV_of_the_valence_band_top_percent": {"As 4p": 91, "the rest": 9}, "shares_within_0.3_eV_of_the_conduction_band_bottom_percent": {"B 2p": 24, "As 4p": 9, "As 4s": 2, "the rest": 65}, "shares_of_the_highest_filled_state_percent": {"As 4p": 95, "the rest": 5}, "shares_of_the_lowest_empty_state_percent": {"B 2p": 28, "As 4p": 8, "the rest": 64}}, "ground_state": {"method": "r²SCAN+rVV10", "program": "our DFT code", "energy_above_hull_meV_per_atom": 0, "magnetic_order": "none"}, "notes_on_the_results": {"notes": ["Part of B 2p lies far down, among the s bands, which pull its lower mark down to −10.1 eV, and can pull its centre too, which comes out at −3.39 eV, so neither is given as a value.", "The highest energy at which Cs 5p holds most of the states is −8.60 eV, and the next band begins 4.15 eV above that.", "The rest of the states lies in shells that aren't named, such as most elements' outer s, or in no orbital, as between the atoms. At the conduction-band bottom it is so large that the named shells are a poor description. Most metals' empty p shells aren't projected on, so their neighbours' counts and shares take in part of that weight."]}, "run_times": {"this_property": ["Our DFT code, r²SCAN+rVV10 single point with density of states (12 atoms, 48 k-points, 384-point k-mesh for the density of states): 39 s on 16 vCPUs (AMD EPYC)."]}}